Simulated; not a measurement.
{"property": "capture of carriers at a defect's level", "host": "4H-SiC", "formula": "SiC", "space_group": "P6_3mc", "defect": "Cl on a site of C next to a vacancy of C", "symbol": "Cl_C–v_C", "level": "(+2/+1)", "lies_on": "the hexagonal site of C and the hexagonal site of C", "series": ["Capture at the levels of Cl_C–v_C in 4H-SiC", "Capture at the (+2/+1) level of Cl_C in 4H-SiC, alone and with a neighbouring defect", "Capture at the (+2/+1) level of v_C in 4H-SiC, alone and with a neighbouring defect"], "method": "Every value is calculated by DFT, and not measured, in our plane-wave PAW DFT code. Each is under its method's name: the screened hybrid HSE06; DD-r²SCAN, which is r²SCAN with a share of 1/ε∞ = 0.151 of unscreened exact exchange; the middle-range hybrid HISS; or plain r²SCAN, whose gap is too narrow. The cell has 160 sites, on r²SCAN's lattice, with a shifted 2×2×2 k-mesh and smooth cutoffs centred on 390 eV (HSE06, DD-r²SCAN, HISS and r²SCAN). Each charge's start came from a search of many sites, shapes and spins in r²SCAN and HSE06, on an earlier build. HSE06 relaxed those starts. To find two states that a downhill path joins, one charge's structure is then given the other charge and relaxed. Each method relaxed both states at those spins, and followed each along the line through the minima, with closed shells kept unpolarised. Lower electronic states were searched for at both minima's structures, and not at the other points. The points take a looser SCF tolerance than the default, which moved a test's energy by under 0.2 meV. Where the carrier leaves its orbital on the defect, the difference of the two curves is extended as a straight line. Levels have Kumagai and Oba's correction (Phys. Rev. B 89, 195205), and count from that method's own band edges. The ions beyond the cell are added, as a second vibration that a point charge displaces, to the relaxation energies, Huang–Rhys factors, light, barriers and cross-sections. Cross-sections follow Alkauskas, Yan and Van de Walle (Phys. Rev. B 90, 075202), on each method's anharmonic curves. All take HSE06's electron–phonon coupling with the bands within 26 meV of the edge, uncorrected for the cell's charge, and a point charge's Sommerfeld factor at HSE06's harmonic mean mass. That analysis is by our own code. There is no spin–orbit coupling, dispersion term, vibrational entropy or narrowing of the gap by vibrations.", "lab_check": {"result": "This kind missed most of the marks that were set before it was compared with measurements. Only its levels passed. The figures are HSE06's, mostly for Si, Ge and GaN, and no gate oxide or silicon nitride was checked.", "levels": "Passed in HSE06 and DD-r²SCAN, and missed in the other two. 55 of 57 were found, and missed by 0.13 eV on average (10% of the gap), and by up to 0.67. DD-r²SCAN's missed by 0.13, HISS's by 0.18 and r²SCAN's by 0.28. Differences within a host missed by 0.14 eV, which is 90% of their mean size, though those over 0.2 eV had the right sign in 93% of pairs. The only three in oxides (Ga₂O₃ and ZnO) were all about 0.4 eV too shallow (34 to 71% of their depth). HSE06's gaps of GaN and AlN are 8% too narrow, and the other hybrids' 5 to 16% too wide. Oxides' gaps may be further off.", "relaxation_energies": "Missed. 20 were too large by 0.17 eV on average (53% of the measured mean), as an offset and not a factor, and the other hybrids' were larger still. In GaN about 0.07 eV of that comes from how the measured ones are defined. Changes within a host were good to 28%, and those over 0.1 eV had the right sign in 96% of pairs. Ten phonon energies were 37% too low, largely as they leave out the ions beyond the cell.", "light": "Missed. All 16 energies were too low, by 0.45 eV on average (17%; DD-r²SCAN's missed by 12% and HISS's by 11%) and by up to 1.3 in ZnO, though changes over 0.2 eV within a host all had the right sign. Ten widths in GaN were within 11% on average, but their order was unreliable.", "cross_sections": "Missed badly. 30 of 44 got a value. The 16 that release under three times their relaxation energy were off by a median factor of 10, and by up to 10⁵. The other 14 were off by a median factor of about 6,000, and by up to 10¹⁰ or more, nearly all too low, as were all 7 at attractive centres.", "barriers": "Missed. The cross-sections' own had a value for only 11, which missed by 0.02 eV on average, or as much as their size. Of the 16 classical barriers on the curves, 8 were under 0.1 eV, and the rest were 0.12 to 2.3 eV. So a high barrier or a small cross-section here doesn't show that the real capture is slow."}, "known_error": "A random sample, of 69 levels of 25 defects, was repeated in HSE06 in a cell about twice as large, at one k-point. In gaps over 2 eV the levels moved by 0.3% of the gap on average, the relaxation energies by 1.5% of their mean and the barriers by 5% of theirs. In narrower gaps those were 1.3%, 7% and 27%, the last mostly in a few cases. Cross-sections typically moved under twofold, but at worst by over 10⁵ (in Ge). By the later, fuller set of those repeats, about one in nine distances between the minima, and one in seven Huang–Rhys factors, moved by 10% or more. Searching 26 crossings in all coordinates changed their barriers by about 20% of their mean, and lowered 5 by over 0.1 eV. In a small cell, VASP's HSE06 repeated 172 sums of the two relaxation energies to 0.3% of their mean in the wider gaps, and to 0.5% in the narrower. In one more it ended in another electronic state, and was 55% higher. A barrier that rests on an extended curve is rough. Searching 61 defects again, with three times the random moves, found a lower state at 7 of their 183 stable charges (4%).", "definitions": "Q is the mass-weighted distance along the straight line from the higher charge's minimum (x = 0) to the lower's (x = 1). A charge's relaxation energy is its energy at the other's structure above its own minimum. Its phonon energy is from the cell's curvature along Q about that minimum, and its Huang–Rhys factor counts the phonons in its relaxation. A barrier on the curves is the least classical energy at which the two states meet, with the carrier at its band's edge. Tunnelling or a crossing off the line can make a real activation energy far lower, and a repulsive centre's field adds to it. Marcus's is (released − λ)²/4λ, for the mean relaxation energy λ, where the two are within twofold. A capture is inverted if it releases more than the final charge's relaxation energy. Light's energies are vertical ones, between the level and that band's edge. They're given where they lie in the gap and both charges keep the carrier on the defect, and don't show that it glows. A width is at half height, for a Gaussian. It takes one vibration along the line for all those in the cell, and so is narrower than they would give wherever soft and stiff ones both take part. A cross-section is for direct capture by many phonons alone, into one final structure, and is the coefficient over √(3kT/m), with the density-of-states mass. It leaves out capture through excited or hydrogen-like states, other vibrations, Auger capture and light, so a real one can be far larger. The carrier is taken to be in its band, though many oxides trap holes by themselves. A host's atom between the sites, with an empty site beside it, has sometimes just swung aside by about 1 Å, with its bonds whole. A small v is a vacancy.", "notes_with_values_in_HSE06_unless_they_name_another_method": ["Some of these results are doubtful; see the notes after them."], "band_gap_eV": {"HSE06": 3.14, "DD-r²SCAN": 3.5, "HISS": 3.68, "r²SCAN": 2.61}, "level_above_valence_band_eV": {"HSE06": 1.31, "DD-r²SCAN": 1.43, "HISS": 1.6, "r²SCAN": 0.93}, "distance_between_the_minima_u½Å": {"HSE06": 1.4, "DD-r²SCAN": 1.5, "HISS": 1.55, "r²SCAN": 1.43}, "longest_move_of_an_atom_Å": {"HSE06": 0.22, "DD-r²SCAN": 0.24, "HISS": 0.25, "r²SCAN": 0.23}, "part_of_each_relaxation_energy_from_ions_beyond_the_cell_eV": 0.09, "states": [{"charge": 2, "net_spin_μB": 1, "structure_in_HSE06": "One Cl lies on a 4-fold site of C, with 4 Si at 2.23 to 2.59 Å. A 4-fold site of C is empty, 3.09 Å from the Cl. Of the host's other atoms, these have drawn together: Si–Si from 3.08 to 2.30 Å.", "relaxation_energy_eV": {"HSE06": 0.48, "DD-r²SCAN": 0.52, "HISS": 0.57, "r²SCAN": 0.46}, "phonon_energy_meV": {"HSE06": 41, "DD-r²SCAN": 41, "HISS": 41, "r²SCAN": 40}, "Huang_Rhys_factor": {"HSE06": 10.0, "DD-r²SCAN": 11.0, "HISS": 12.0, "r²SCAN": 10.0}}, {"charge": 1, "net_spin_μB": 0, "structure_in_HSE06": "One Cl lies on a 4-fold site of C, with 4 Si at 2.23 to 2.58 Å.", "relaxation_energy_eV": {"HSE06": 0.51, "DD-r²SCAN": 0.56, "HISS": 0.6, "r²SCAN": 0.5}, "phonon_energy_meV": {"HSE06": 46, "DD-r²SCAN": 45, "HISS": 46, "r²SCAN": 44}, "Huang_Rhys_factor": {"HSE06": 10.0, "DD-r²SCAN": 11.0, "HISS": 12.0, "r²SCAN": 10.0}}], "electron_capture": {"reaction": "Cl_C–v_C(+2) + e⁻ → Cl_C–v_C(+1)", "centre": "attractive", "energy_released_eV": {"HSE06": 1.83, "DD-r²SCAN": 2.07, "HISS": 2.08, "r²SCAN": 1.67}, "barrier_rests_on_an_extended_curve_in": "HSE06", "Marcus's_barrier_eV": {"HSE06": 0.88, "DD-r²SCAN": 1.09, "HISS": 0.95, "r²SCAN": 0.74}, "emitted_light_eV": {"HSE06": 1.31, "DD-r²SCAN": 1.51, "HISS": 1.48, "r²SCAN": 1.17}, "its_width_at_0_K_eV": {"HSE06": 0.39, "DD-r²SCAN": 0.4, "HISS": 0.41, "r²SCAN": 0.38}, "absorbed_light_that_frees_the_carrier_eV": {"HSE06": 2.31, "DD-r²SCAN": 2.59, "HISS": 2.65, "r²SCAN": 2.13}, "doubts_on_the_cross_section": "In HSE06 the capture releases over three times its relaxation energy, where one vibration gives far too little, and other routes usually take over. An attractive centre often captures much faster through its hydrogen-like states.", "direct_multiphonon_cross_section_at_300_K_cm²": {"HSE06": 3.2e-20, "DD-r²SCAN": 9.5e-22, "HISS": 2.8e-21, "r²SCAN": 3.8e-19}, "its_range_among_the_hybrids_in_decades": 1.5, "in_HSE06": {"coupling_eV_per_u½Å": 0.045, "coupling_taken_at": "Cl_C–v_C(+1)", "Sommerfeld_factor_at_300_K": 19.0, "coefficient_at_300_K_cm³_per_s": 6.3e-13, "cross_section_cm²": {"150 K": 2.1e-20, "450 K": 8.2e-20}, "its_activation_energy_near_300_K_eV": 0.04}}, "hole_capture": {"reaction": "Cl_C–v_C(+1) + h⁺ → Cl_C–v_C(+2)", "centre": "repulsive", "energy_released_eV": {"HSE06": 1.31, "DD-r²SCAN": 1.43, "HISS": 1.6, "r²SCAN": 0.93}, "Marcus's_barrier_eV": {"HSE06": 0.33, "DD-r²SCAN": 0.37, "HISS": 0.44, "r²SCAN": 0.11}, "emitted_light_eV": {"HSE06": 0.83, "DD-r²SCAN": 0.91, "HISS": 1.03, "r²SCAN": 0.48}, "its_width_at_0_K_eV": {"HSE06": 0.37, "DD-r²SCAN": 0.37, "HISS": 0.39, "r²SCAN": 0.35}, "absorbed_light_that_frees_the_carrier_eV": {"HSE06": 1.83, "DD-r²SCAN": 1.99, "HISS": 2.2, "r²SCAN": 1.44}, "direct_multiphonon_cross_section_at_300_K_cm²": {"HSE06": 1.9e-20, "DD-r²SCAN": 4.5e-21, "HISS": 1e-21, "r²SCAN": 1.7e-18}, "its_range_among_the_hybrids_in_decades": 1.3, "in_HSE06": {"coupling_eV_per_u½Å": 0.041, "coupling_taken_at": "Cl_C–v_C(+2)", "Sommerfeld_factor_at_300_K": 0.0028, "coefficient_at_300_K_cm³_per_s": 1.7e-13, "cross_section_cm²": {"150 K": 1.9e-21, "450 K": 8.2e-20}, "its_activation_energy_near_300_K_eV": 0.09}}, "agreement_between_methods": {"the_level_lies": {"in the gap's lower half": "HSE06, DD-r²SCAN, HISS and r²SCAN"}, "the_lower_barrier_on_the_curves_is": {"the hole's": "HSE06, DD-r²SCAN, HISS and r²SCAN"}, "the_electron's_capture_is": {"inverted": "HSE06, DD-r²SCAN, HISS and r²SCAN"}, "the_hole's_capture_is": {"inverted": "HSE06, DD-r²SCAN, HISS and r²SCAN"}, "range_of_λ_among_the_hybrids_as_percent_of_its_mean": 16}, "atoms_in_HSE06": {"orbital_that_takes_the_carrier": "By Löwdin's projections at x = 0.5 and one k-point, which can make like atoms differ, it has 24% on Si3 (mostly p), 20% on Si2 (mostly p), 9% on Si1 (mostly p), 8% on C2 (mostly p) and 7% on C1 (mostly p), and 7% on the half of the atoms that is furthest from the defect.", "bonds_and_near_distances_that_change_most_Å_from_+2_to_+1": ["Si1–Si3 2.697 → 2.460", "Si1–Si2 2.614 → 2.413", "Si1–C2 2.021 → 2.187", "C1–Si1 2.020 → 2.161", "Si3–C3 1.887 → 1.927", "Si1–Si4 2.297 → 2.258"], "columns": "atom | place at x = 0, in Å from the defect's middle | move to x = 1, in Å | moments at x = 0 and 1, in μB", "nearest_atoms": ["Cl1 | -0.77 -1.34 -0.01 | 0.00 0.01 0.00 | 0.00 0.00", "Si1 | -0.24 1.12 0.58 | 0.17 -0.01 -0.13 | 0.12 0.00", "Si2 | 2.26 0.38 0.70 | -0.04 0.02 0.05 | 0.18 0.00", "Si4 | 0.66 3.23 0.75 | 0.03 -0.01 -0.02 | 0.03 0.00", "Si5 | -2.59 -2.40 0.74 | 0.01 0.01 0.00 | 0.00 0.00", "Si6 | 1.05 -2.41 0.75 | 0.00 0.01 0.00 | 0.00 0.00", "Si7 | -0.78 -1.35 -2.26 | -0.01 0.01 0.00 | 0.01 0.00", "C1 | -2.15 1.37 -0.02 | -0.01 -0.01 -0.01 | 0.04 0.00", "C2 | -0.67 0.51 2.46 | 0.00 -0.01 0.00 | 0.04 0.00", "C3 | 2.29 0.44 -2.50 | -0.02 0.01 0.01 | 0.01 0.00"]}, "curves_in_HSE06": {"columns": "x | Q in u½Å | the cell's energy in eV above its own minimum, of Cl_C–v_C(+2) | of Cl_C–v_C(+1). Brackets mark a point that the curve leaves out, as one charge's electrons are changing their state there or before it, and a dash one that wasn't obtained.", "points": ["-2.54 | -3.55 | 2.595 | (3.977)", "-1.87 | -2.61 | 1.403 | (2.777)", "-1.23 | -1.72 | 0.601 | 1.794", "-0.59 | -0.83 | 0.140 | 0.995", "0.00 | 0.00 | 0.000 | 0.426", "0.25 | 0.35 | 0.025 | 0.248", "0.50 | 0.70 | 0.099 | 0.114", "0.75 | 1.05 | 0.223 | 0.030", "1.00 | 1.40 | 0.396 | 0.000", "1.55 | 2.17 | 0.939 | 0.160", "2.04 | 2.86 | 1.635 | 0.626", "2.52 | 3.53 | (2.548) | 1.423", "3.01 | 4.21 | – | 2.620"]}, "host_crystal": {"primitive_cell_Å": ["3.0779 0.0000 0.0000", "-1.5390 2.6655 0.0000", "0.0000 0.0000 10.0772"], "supercell_matrix": [[0, 4, 0], [2, -1, -1], [-5, -2, 0]], "nearest_image_Å": 12.3, "means_over_directions_in_r²SCAN": {"optical_permittivity": 6.64, "static_permittivity": 10.0, "mean_longitudinal_optical_phonon_meV": 121}, "masses_of_one_band_and_valley_in_HSE06": {"electron": {"density_of_states": 0.35, "harmonic_mean": 0.34}, "hole": {"density_of_states": 1.6, "harmonic_mean": 0.68}}}, "notes_on_the_results": {"notes_with_values_in_HSE06_unless_they_name_another_method": ["This Cl_C–v_C(+2) lies 0.03 eV above the lowest that was found at that charge, which lies on the quasi-cubic site of C and the quasi-cubic site of C. The level between the two charges' lowest states, which needs a change of site, is at 1.34 eV from the valence band's edge."]}, "run_times": ["HSE06 relaxation and search for lower electronic states in our DFT code, 3 runs (159 atoms): 24 to 30 s each on one H200.", "HSE06 in our DFT code: both charges' relaxations, the points of both curves, and the searches for lower electronic states (159 atoms): 151 s on one H200.", "HSE06 relaxation of the perfect supercell, and band edges in the primitive cell, in our DFT code (160 atoms): 12 s on one H200.", "HSE06 electron–phonon couplings with the band edges in our DFT code (159 atoms): 93 s on one H200.", "DD-r²SCAN in our DFT code: both charges' relaxations, the points of both curves, and the searches for lower electronic states (159 atoms): 195 s on one H200.", "DD-r²SCAN relaxation of the perfect supercell, and band edges in the primitive cell, in our DFT code (160 atoms): 15 s on one H100.", "HISS in our DFT code: both charges' relaxations, the points of both curves, and the searches for lower electronic states (159 atoms): 261 s on one H200.", "HISS relaxation of the perfect supercell, and band edges in the primitive cell, in our DFT code (160 atoms): 33 s on one H200.", "r²SCAN in our DFT code: both charges' relaxations, the points of both curves, and the searches for lower electronic states (159 atoms): 411 s on 32 vCPUs (AMD EPYC).", "r²SCAN relaxation of the perfect supercell, and band edges in the primitive cell, in our DFT code (160 atoms): 17 s on 32 vCPUs (AMD EPYC)."]}